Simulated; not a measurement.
{"formula": "Rh4Zn3Si", "space_group": "R-3m", "property": "optical response and colour of a metal", "method": {"name": "r²SCAN", "program": "dft", "known_error": "In our tests on 21 metals, its reflectance near 633 nm missed the measured one by 4 percentage points in the median, but by 19 to 28 in copper, TiN and AuAl₂, and in an earlier test by 38 in VN."}, "notes": ["The spectrum is that of independent particles, without local fields or spin–orbit coupling. The free electrons' damping isn't calculated, but taken as 0.1 eV. The transitions between bands are smeared by 0.1 eV, and their lifetimes, which would smooth peaks and dips, are left out.", "A reflectance is a flat surface's at normal incidence, and the colour is that of its mirror reflection in daylight. They and ε are means over polarisations. The film is free-standing and has that mean ε, and the sunlight is AM1.5G. The sphere is far smaller than the wavelength, and a value for a range is a mean over photon energy.", "The lowest plasmon is taken as the first energy at which ε₁ rises through zero with an ε₂ under 2, or under 5 if that zero is sharp. The strongest peak of energy loss can lie far higher. Over 8 eV ε₁ often grazes zero, so the plasmon can be many eV wide, and another zero could have counted. Its energy hasn't been tested against measurement."], "caution": "The crystal's structure or ground state is in some doubt; see the notes after the results.", "values": {"unscreened_plasma_energy_of_free_electrons_eV": 5.65, "least_unscreened_plasma_energy_over_polarisations_eV": 5.41, "polarisation_of_plasmon_and_onset": "none, as they are those of the mean ε", "lowest_plasmon_eV": 19.58, "interband_onset_eV": null, "reflectance_percent": {"450 nm": 50, "550 nm": 50, "633 nm": 50, "650 nm": 50}, "permittivity_at_633_nm": {"ε1": 1.1, "ε2": 17}, "interband_ε2": {"0.5 eV": 29, "0.75 eV": 16, "1 eV": 16, "1.25 eV": 17, "1.5 eV": 17, "2 eV": 16, "3 eV": 12, "5 eV": 4.5}, "colour_CIELAB": {"L*": 76, "a*": -1, "b*": 0, "C*": 1}, "sunlight_absorbed_by_an_opaque_piece_percent": 42, "daylight_through_a_10_nm_film_percent": 26, "width_of_hyperbolic_range_eV": 0.0, "absorption_of_a_small_sphere_in_water_um2_per_um3": {"400 to 700 nm": 17, "700 to 1350 nm": 7.5}, "mean_interband_ε2_from_800_to_2500_nm": 17}, "structure": {"cell": {"a": 4.196, "c": 20.484}, "sites": [["Rh", "6c", 0, 0, 0.1293], ["Rh", "6c", 0, 0, 0.3806], ["Zn", "3a", 0, 0, 0], ["Zn", "6c", 0, 0, 0.2544], ["Si", "3b", 0, 0, 0.5]], "relaxed_in": "r²SCAN", "starting_structure": "a guess, made by putting other elements into another crystal's structure, and relaxing or resizing it with learned potentials"}, "ground_state": {"method": "r²SCAN", "program": "dft", "energy_above_hull_meV_per_atom": 0, "magnetic_order": "none"}, "notes_on_the_results": {"notes": ["The free electrons' plasma energy is 5.65 eV (5.8 across c and 5.4 along c). The mean ε₁ first rises through zero at 1.70 eV, but with an ε₂ of 17 that is too damped to count as a plasmon. The lowest zero that is sharp, or has little loss, is the plasmon at 19.58 eV.", "Up to 8 eV, the mean ε₂ of the transitions between bands has a local peak of 8.6 at 6.2 eV. It is already over 1 at 0.3 eV, the lowest energy that is looked at, so no onset is given. A clear window, in which it stays under 1 just above the plasmon, is looked for only where the plasmon lies under 5 eV.", "Between 0.5 and 5 eV, a small sphere of it in water absorbs with its most prominent peak at 4.56 eV, where its cross-section for each volume is 63 μm² per μm³ and ε is −0.20 + 5.5i. The sphere's plasmon needs ε₁ near −3.5 and a small ε₂.", "From 2.35 eV to 2.53 eV, ε₁ is negative for one polarisation and positive for another, and that is the widest of several such stretches. But to count as hyperbolic it has to be larger in size than ε₂ in both, and no such range is 0.05 eV wide. Within that stretch it comes nearest at 2.45 eV, where ε is −1.1 + 17i across c and 1.3 + 17i along c.", "The remaining notes are on the crystal's structure and ground state.", "Learned potentials relaxed some other structures of this formula and put them higher, and DFT didn't calculate them, so one may still be lower."]}, "run_times": {"this_property": ["r²SCAN single point with independent-particle optics (8 atoms, 784 k-points, 54 empty bands, k·p interpolation between the k-points): 11 min on 4 vCPUs (AMD EPYC)."]}}